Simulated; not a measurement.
{"formula": "Ca2IrSi", "space_group": "R3m", "property": "phonon-limited electrical resistivity", "method": {"name": "An attempt at harmonic phonons and their coupling to the electrons by linear response in r²SCAN, without spin–orbit coupling, and then at the Boltzmann equation, whose result our own script scales to the converged plasma energy", "program": "dft", "known_error": "In our tests, several metals that have been made had an imaginary phonon in PBEsol, and of the 48 that didn't, three had one in r²SCAN."}, "notes": ["Spin–orbit coupling is left out, which may matter with Ir.", "The second relaxation and the linear response have no dispersion forces."], "caution": "Some of these results are doubtful; see the notes after them.", "values": {"resistivity_300K_microohm_cm": null}, "structure": {"cell": {"a": 4.072, "c": 22.945}, "sites": [["Ca", "3a", 0, 0, 0], ["Ca", "3a", 0, 0, 0.1734], ["Ir", "3a", 0, 0, 0.4198], ["Si", "3a", 0, 0, 0.7534]], "relaxed_in": "r²SCAN+rVV10", "starting_structure": "a calculated one from the Alexandria database"}, "ground_state": {"method": "r²SCAN+rVV10", "program": "dft", "energy_above_hull_meV_per_atom": 61, "magnetic_order": "none"}, "notes_on_the_results": {"notes": ["No value is given. In r²SCAN it has an imaginary harmonic phonon, of 2.1i meV at q = (0.3, 0.3, 0) in the reciprocal axes of the cell that is given. The crystal may distort, or be held by its atoms' own motion, or the functional may be wrong. A mode this small can also come from too few k-points. In that phonon, Si has 56% of the atoms' mean square displacement and Ir 43%. That displacement is 99% in the plane of a and b. Of the mean square motion between Si and its nearest neighbours (Ir), nearly all is across the bonds. The interpolated phonons have a larger imaginary one, of 4.8i meV, which may be a real instability or the interpolation's fault. There were 6 runs, in which the phonons' mesh, the k-points and the Fermi surface's mesh stood for supercells of the following widths. At 12, 37 and 97 Å, some phonons came out imaginary between the calculated wavevectors, and λ was 0.82. At 14, 42 and 113 Å, some phonons came out imaginary between the calculated wavevectors, and λ was 0.67. At 16, 33 and 114 Å, some phonons came out imaginary between the calculated wavevectors. At 18, 36 and 109 Å, the same happened. At 20, 41 and 122 Å, the same happened. At 23, 46 and 139 Å, a calculated phonon was imaginary, at 2.1i meV. The last run that gave numbers is the one at 14, 42 and 113 Å.", "The run's numbers follow all the same. They may be far off.", "The DFT code relaxed the crystal again in r²SCAN, where its volume is 1.5% larger. Linear response gave its harmonic phonons and their coupling to the electrons, on a mesh that stands for a supercell 14 Å wide. The electrons' smearing of 0.4 eV, with which the phonons were calculated, can hide a weak charge-density wave. For the sums over the Fermi surface, the phonons and their coupling were interpolated onto a much denser mesh.", "By the Boltzmann equation, phonons give a perfect crystal 34.9 μΩ cm at 300 K, as the inverse of its mean conductivity. It is 28.1 in the plane of a and b, and 67.6 along c.", "Carriers, in r²SCAN: a plasma energy of 4.53 eV, 0.71 states per eV per atom at the Fermi level, and a root mean square speed of 0.55 × 10⁶ m/s. The plasma energy is a root mean square over directions. It is 5.15 in the plane of a and b, and 2.90 along c.", "Scattering: λ = 0.67, and λ_tr = 0.83 with each collision counted by how much it turns the current. Half of λ_tr comes from phonons under 6.8 meV. The lifetime, by Drude's formula, is 6.83 fs.", "In μΩ cm, the resistivity is 1207 λ_tr over the square of the plasma energy in eV, times 0.97 for how fully 300 K excites the phonons, and times 0.73 for the rest: the current favours the states that scatter least, and the bands change within kT of the Fermi level. With only the temperature and the phonons' excitation changed, as in Ziman's formula, it rises by 0.351% per K at 300 K, and falls to 7.22 μΩ cm at 77 K, where that formula errs high. Half of the resistivity at 77 K comes from phonons under 6.1 meV.", "The mean free path, weighted by the current, is 5.31 nm. A square wire 8 nm wide along b, the best of three directions at right angles, would have 41.0 μΩ cm, if its walls scatter every electron diffusely. Wires in other directions may differ: in our two tests on cubic metals, they gave up to 7% more in NiAl, and about twice as much in ReO₃.", "By Drude's formula, the resistivity is scaled from the plasma energy on the Fermi surface's mesh to the converged one. The mean free path isn't scaled, and its change with the mesh isn't given. With an eighth of the points on the mesh for the Fermi surface, the resistivity comes out within 1%, and the wire's differs by under 1%. The full mesh's density of states is within 3% of the converged one. These numbers are from the run at 14, 42 and 113 Å. The usual correction of the interpolated phonons, from a finer mesh of k-points, couldn't be had, so they are interpolated plainly, which can put λ a fifth or more off."]}, "run_times": {"this_property": ["r²SCAN single point (4 atoms, 100 k-points): 11 s on 4 vCPUs (Intel Xeon).", "r²SCAN relaxation (4 atoms, 392 k-points, 5 steps): 10 s on 4 vCPUs (Intel Xeon).", "r²SCAN relaxation (4 atoms, 2,048 k-points, 5 steps): 28 s on 16 vCPUs (Intel Xeon).", "r²SCAN DFPT electron–phonon coupling with its ground state, Boltzmann resistivity and Eliashberg equations (4 atoms, 432 k-points, 16-point q-mesh, 8,192-point fine k- and q-mesh): 12 min on 16 vCPUs (Intel Xeon).", "r²SCAN DFPT electron–phonon coupling with its ground state, Boltzmann resistivity and Eliashberg equations (4 atoms, 675 k-points, 25-point q-mesh, 12,800-point fine k- and q-mesh): 19 min on 60 vCPUs (Intel Xeon).", "r²SCAN DFPT electron–phonon coupling with its ground state, Boltzmann resistivity and Eliashberg equations, completed despite an imaginary phonon, 4 runs (4 atoms): from 3.4 min (256 k-points, 32-point q-mesh, 10,976-point fine k- and q-mesh) to 65 min (800 k-points, 100-point q-mesh, 21,600-point fine k- and q-mesh) on 60 vCPUs (Intel Xeon), summing to 1.7 h.", "Together these used 126 vCPU-hours."]}}